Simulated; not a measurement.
{"material": "amorphous Lu₂Ti₂O₇ on GaN", "family": "amorphous insulators on GaN and silicon carbide", "design": {"channel": "GaN", "host": "Lu", "guest": "Ti", "share": 0.5, "nitrogen": 0}, "what": "one cell of amorphous Lu₂Ti₂O₇", "formula": "Lu18Ti18O63", "method": "Quenched from the melt with the learned potential PET-MAD, which also gave the vibrations, and relaxed with its cell in r²SCAN (our DFT code). The gap with vibrations is from one snapshot, so its difference from the gap at rest is noisy. A gap is at Γ. It passes over one filled level for every 20 anions, and up to as many empty ones that are spread over fewer than ten atoms. The optical permittivity is from r²SCAN in VASP.", "check_against_measurements": {"summary": "Barriers for holes were compared with 18 photoemission values from three groups, mostly of simple oxides on GaN. A change of insulator within one group's values was 0.63 eV off, against 1.03 eV for predicting no change, but among the metal oxides alone it was hardly better than predicting no change. Barriers for electrons failed the same check (1.6 eV off, no better than no change), and oxynitrides, the interface's own dipole and the other properties are unchecked.", "properties": {"barrier for holes": {"bar": "missed, with an error in a change of 0.63 eV, where 0.5 was allowed and predicting no change gives 1.03", "least_change_taken_as_resolved": "0.65 eV"}}, "failed": {"barrier for electrons": "an error in a change of 1.63 eV, against a bar of 0.50 and 1.60 for predicting no change"}}, "known_limit": "Against 12 measured cases on GaN and SiC, ten of this method's conduction edges were within about 0.8 eV, as often high as low. MgO's was about 3 eV too low, and that of an oxide of Al and Ti 1.5 eV too high. So a change in the barrier for electrons between insulators was no better than predicting none.", "caveats": ["By our own rule, a cell is partly crystallised if its cations' strongest Bragg peak is over half a perfect crystal's. Glassy ones have 0.15 to 0.4 of it, and some lie between.", "The hybrid's gaps of these glasses can miss those of real films by about 2 eV either way. Silica's is 9.9 eV against a measured 8.9 (Afanas'ev and Stesmans, 2000), and MgO's barriers on GaN are 2.3 eV for holes and 0.1 for electrons, against a measured 1.2 and 2.8 (Supardan and colleagues, 2019)."], "quench_ps": 14.1, "partly_crystallised": false, "density_g_cm3": 6.524, "optical_permittivity_zz": 4.291, "gap_ev": {"r2scan": 3.5, "hse06": 4.798, "dielectric_dependent_pbe0": 5.398, "dielectric_dependent_pbe0_with_vibrations": 5.278}, "cations": {"Lu": {"anions_around": 6.667, "median_bond_angstrom": 2.251}, "Ti": {"anions_around": 5.222, "median_bond_angstrom": 1.931}}, "largest_force_left_ev_angstrom": 0.053, "structure_from_learned_potential": {"lattice_angstrom": [[10.899, 0.0, 0.0], [0.0, 10.899, 0.0], [0.0, 0.0, 10.899]], "sites_fractional": [["O", 0.6705, 0.2812, 0.7048], ["Lu", 0.5917, 0.1108, 0.7734], ["Lu", 0.3739, 0.9052, 0.6758], ["Lu", 0.8437, 0.0265, 0.5198], ["O", 0.3796, 0.6374, 0.4426], ["O", 0.17, 0.4666, 0.4681], ["O", 0.4722, 0.3785, 0.951], ["Lu", 0.4548, 0.6558, 0.2386], ["Lu", 0.5219, 0.3561, 0.2672], ["Ti", 0.7244, 0.2978, 0.5442], ["O", 0.4401, 0.2181, 0.1423], ["O", 0.4214, 0.0941, 0.6679], ["Lu", 0.4676, 0.1087, 0.4838], ["Ti", 0.0902, 0.8956, 0.6996], ["O", 0.322, 0.8043, 0.2892], ["O", 0.5288, 0.5765, 0.8475], ["O", 0.1795, 0.2174, 0.5593], ["O", 0.3891, 0.9536, 0.0903], ["Ti", 0.3667, 0.2432, 0.9905], ["O", 0.7379, 0.7381, 0.7917], ["Ti", 0.3459, 0.9609, 0.2611], ["Lu", 0.8501, 0.9915, 0.8973], ["O", 0.6726, 0.1416, 0.4948], ["O", 0.6677, 0.4645, 0.5479], ["O", 0.7711, 0.9539, 0.3196], ["Ti", 0.269, 0.9515, 0.9646], ["O", 0.3695, 0.6879, 0.0583], ["Ti", 0.5028, 0.5626, 0.5211], ["O", 0.4195, 0.2942, 0.4318], ["Lu", 0.8579, 0.2863, 0.8203], ["O", 0.2073, 0.3319, 0.0737], ["O", 0.8918, 0.5495, 0.7386], ["Ti", 0.9753, 0.6063, 0.1758], ["O", 0.7243, 0.1416, 0.923], ["O", 0.0504, 0.3531, 0.7537], ["O", 0.1848, 0.2725, 0.3041], ["O", 0.8822, 0.2853, 0.587], ["Lu", 0.6928, 0.5513, 0.7265], ["O", 0.8932, 0.6768, 0.0224], ["O", 0.6064, 0.7743, 0.2879], ["O", 0.9717, 0.1213, 0.8256], ["O", 0.9642, 0.0901, 0.3685], ["Ti", 0.3959, 0.457, 0.8075], ["O", 0.0853, 0.8745, 0.394], ["O", 0.4261, 0.4666, 0.6418], ["O", 0.6423, 0.8963, 0.02], ["Lu", 0.1994, 0.7183, 0.4284], ["O", 0.0809, 0.6432, 0.8542], ["O", 0.1365, 0.5782, 0.0686], ["Lu", 0.5801, 0.0728, 0.0834], ["O", 0.941, 0.3639, 0.9766], ["O", 0.8838, 0.5539, 0.4822], ["Ti", 0.2296, 0.6897, 0.973], ["O", 0.3803, 0.4763, 0.2239], ["O", 0.4603, 0.1215, 0.9237], ["O", 0.2977, 0.0156, 0.4331], ["O", 0.9796, 0.4467, 0.208], ["O", 0.5432, 0.8944, 0.7741], ["O", 0.2055, 0.9881, 0.7819], ["Lu", 0.115, 0.4353, 0.9193], ["O", 0.1893, 0.0392, 0.2322], ["O", 0.0371, 0.0079, 0.5884], ["O", 0.8806, 0.9395, 0.0949], ["O", 0.7274, 0.4456, 0.8928], ["O", 0.9853, 0.1744, 0.1421], ["Ti", 0.6078, 0.4856, 0.993], ["Ti", 0.7601, 0.522, 0.384], ["Ti", 0.6684, 0.8382, 0.6702], ["Ti", 0.1189, 0.0245, 0.4144], ["O", 0.6106, 0.6424, 0.0715], ["Lu", 0.5195, 0.7645, 0.9333], ["Ti", 0.1475, 0.1837, 0.1493], ["O", 0.2837, 0.314, 0.8362], ["Lu", 0.7493, 0.7786, 0.1367], ["O", 0.5128, 0.0104, 0.3017], ["Lu", 0.189, 0.4627, 0.2292], ["O", 0.7511, 0.9922, 0.7091], ["Lu", 0.149, 0.1828, 0.7525], ["O", 0.655, 0.3959, 0.127], ["O", 0.7567, 0.3577, 0.3564], ["Lu", 0.841, 0.325, 0.1381], ["O", 0.5241, 0.9094, 0.5308], ["O", 0.5796, 0.6809, 0.6109], ["O", 0.2192, 0.1201, 0.9944], ["O", 0.2824, 0.5576, 0.8603], ["O", 0.5788, 0.5381, 0.3569], ["O", 0.7441, 0.1503, 0.1793], ["Ti", 0.2487, 0.3177, 0.4544], ["O", 0.8224, 0.6293, 0.254], ["O", 0.7515, 0.8502, 0.5191], ["O", 0.1594, 0.846, 0.0167], ["Ti", 0.6278, 0.8934, 0.3922], ["Ti", 0.9242, 0.678, 0.8502], ["Lu", 0.0018, 0.4481, 0.59], ["O", 0.9601, 0.8428, 0.7942], ["O", 0.3381, 0.8219, 0.866], ["O", 0.0949, 0.6412, 0.2859], ["O", 0.1979, 0.7994, 0.6167], ["Ti", 0.8711, 0.0512, 0.2178]]}, "structure_after_r2scan": {"lattice_angstrom": [[10.701, -0.188, 0.172], [-0.188, 11.108, -0.062], [0.172, -0.062, 10.752]], "sites_fractional": [["O", 0.6712, 0.2703, 0.7034], ["Lu", 0.5798, 0.1096, 0.7718], ["Lu", 0.3709, 0.9069, 0.6669], ["Lu", 0.8713, 0.0592, 0.5761], ["O", 0.3862, 0.6393, 0.4422], ["O", 0.1677, 0.4908, 0.4599], ["O", 0.4671, 0.3805, 0.9399], ["Lu", 0.4569, 0.6559, 0.2313], ["Lu", 0.5226, 0.3608, 0.2589], ["Ti", 0.7172, 0.292, 0.5371], ["O", 0.4422, 0.2211, 0.1399], ["O", 0.4122, 0.0955, 0.6644], ["Lu", 0.4676, 0.1102, 0.4775], ["Ti", 0.099, 0.8736, 0.7254], ["O", 0.3205, 0.7933, 0.2881], ["O", 0.5229, 0.57, 0.8236], ["O", 0.1783, 0.2662, 0.5686], ["O", 0.3994, 0.951, 0.0988], ["Ti", 0.362, 0.2395, 0.9874], ["O", 0.733, 0.7387, 0.7894], ["Ti", 0.348, 0.9483, 0.2709], ["Lu", 0.8297, 0.9922, 0.8991], ["O", 0.6725, 0.1382, 0.4924], ["O", 0.6404, 0.4478, 0.5507], ["O", 0.779, 0.9232, 0.2839], ["Ti", 0.2753, 0.9519, 0.9778], ["O", 0.3693, 0.6764, 0.0497], ["Ti", 0.5029, 0.5612, 0.5197], ["O", 0.433, 0.2914, 0.43], ["Lu", 0.8409, 0.2833, 0.8274], ["O", 0.2078, 0.329, 0.0801], ["O", 0.9269, 0.5745, 0.7452], ["Ti", 0.9751, 0.606, 0.1707], ["O", 0.7111, 0.1443, 0.9298], ["O", 0.0355, 0.3466, 0.7577], ["O", 0.2018, 0.2885, 0.3194], ["O", 0.8822, 0.2751, 0.5686], ["Lu", 0.7223, 0.5612, 0.7009], ["O", 0.895, 0.6867, 0.0199], ["O", 0.6028, 0.7747, 0.2929], ["O", 0.9441, 0.1197, 0.7873], ["O", 0.9616, 0.0632, 0.3851], ["Ti", 0.3847, 0.4582, 0.7966], ["O", 0.0758, 0.848, 0.4052], ["O", 0.3863, 0.4584, 0.6198], ["O", 0.6532, 0.8965, 0.0116], ["Lu", 0.1988, 0.7026, 0.4342], ["O", 0.0943, 0.7377, 0.8393], ["O", 0.1175, 0.5736, 0.0466], ["Lu", 0.5774, 0.0705, 0.0869], ["O", 0.9312, 0.3449, 0.9856], ["O", 0.8591, 0.5366, 0.5148], ["Ti", 0.2294, 0.6952, 0.9669], ["O", 0.3787, 0.4779, 0.2322], ["O", 0.4485, 0.1117, 0.9252], ["O", 0.3024, 0.993, 0.4476], ["O", 0.971, 0.4504, 0.2169], ["O", 0.5364, 0.8892, 0.7684], ["O", 0.2003, 0.9861, 0.8028], ["Lu", 0.1127, 0.413, 0.927], ["O", 0.1976, 0.038, 0.2527], ["O", 0.0721, 0.0142, 0.6008], ["O", 0.9028, 0.9522, 0.0799], ["O", 0.7332, 0.4569, 0.8679], ["O", 0.9967, 0.184, 0.174], ["Ti", 0.61, 0.4848, 0.9772], ["Ti", 0.7573, 0.5215, 0.3828], ["Ti", 0.6665, 0.8441, 0.6574], ["Ti", 0.1151, 0.9953, 0.4245], ["O", 0.6124, 0.6384, 0.0615], ["Lu", 0.528, 0.7574, 0.9195], ["Ti", 0.1617, 0.1857, 0.1777], ["O", 0.2748, 0.3041, 0.8367], ["Lu", 0.7537, 0.7846, 0.1382], ["O", 0.519, 0.0085, 0.3023], ["Lu", 0.1827, 0.4625, 0.2297], ["O", 0.7342, 0.9972, 0.7173], ["Lu", 0.1393, 0.1705, 0.7381], ["O", 0.6597, 0.3944, 0.1079], ["O", 0.7436, 0.36, 0.3482], ["Lu", 0.8379, 0.3142, 0.1544], ["O", 0.5323, 0.9078, 0.5331], ["O", 0.5979, 0.6793, 0.5941], ["O", 0.2215, 0.1148, 0.0184], ["O", 0.2604, 0.5505, 0.8467], ["O", 0.5839, 0.5416, 0.3533], ["O", 0.7486, 0.1376, 0.1879], ["Ti", 0.2724, 0.3535, 0.4701], ["O", 0.8219, 0.6336, 0.2614], ["O", 0.7657, 0.8829, 0.5168], ["O", 0.1747, 0.8423, 0.0458], ["Ti", 0.6394, 0.8998, 0.3881], ["Ti", 0.9229, 0.7046, 0.8477], ["Lu", 0.01, 0.4351, 0.5899], ["O", 0.9308, 0.863, 0.7697], ["O", 0.3375, 0.8201, 0.8705], ["O", 0.0994, 0.6429, 0.2721], ["O", 0.2038, 0.7951, 0.6169], ["Ti", 0.8815, 0.0446, 0.2188]]}, "run_times": ["r²SCAN and HSE06 on the channel's crystal in our DFT code (4 atoms): 11 s on 16 vCPUs (Intel Xeon).", "melt, quench and vibrations of the glass with PET-MAD, 6 runs (99 atoms): 844 to 4,492 s each on 4 vCPUs (AMD EPYC, Intel Xeon).", "r²SCAN relaxation of the glass in our DFT code, 6 runs (99 atoms): 146 to 550 s each on 16 vCPUs (AMD EPYC, Intel Xeon).", "levels of the glass in our DFT code, once with HSE06 and twice with dielectric-dependent PBE0, 6 runs (99 atoms): 419 to 1,345 s each on 16 vCPUs (AMD EPYC, Intel Xeon).", "melt and quench of the insulator on the channel with PET-MAD, 10 runs (287 atoms): 708 to 1,619 s each on 16 vCPUs (AMD EPYC, Intel Xeon).", "r²SCAN relaxation of the stack in our DFT code, 10 runs (377 atoms): 442 to 750 s each on 16 vCPUs (AMD EPYC, Intel Xeon)."]}